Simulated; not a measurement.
{"formula": "BaNiHfS3", "space_group": "Cmcm", "property": "electric field gradients and quadrupole couplings", "method": {"name": "r²SCAN", "program": "our DFT code", "known_error": "In our tests on 74 crystals, 83 quadrupole couplings of various elements lay typically 10% from the measured ones, and within 25% four times in five, though small ones can be far off."}, "notes": ["The gradients are for atoms at rest. Vzz is the tensor's principal value of largest size. A coupling is the size of eQVzz/h, for the isotope's tabulated quadrupole moment Q (Stone, IAEA, INDC(NDS)-0833, 2021). A site's number counts its element's sites in the structure's order.", "Spin–orbit coupling is left out, which can move the gradients at and beside Hf. In our tests it moved some heavy elements' by next to nothing, and Bi's in Bi₂Se₃ by over half.", "The gradient at Ni is less sure than the known error says. In our repeats of gradients over 0.3 × 10²¹ V/m² that passed our other checks, our DFT code's and VASP's sizes differed by over a quarter at 17 of 48 sites of Ni and 12 of 44 of Ir, against 4% of all others."], "caution": "Some of these results are doubtful; see the notes after them.", "values": {"sites": {"Ba": {"Vzz_1e21_V_per_m2": -6.74, "asymmetry": 0.92, "isotope": "137Ba", "quadrupole_coupling_size_MHz": 38.5, "highest_NQR_line_MHz": 21.8}, "Ni": {"Vzz_1e21_V_per_m2": -1.91, "asymmetry": 0.66, "isotope": "61Ni", "quadrupole_coupling_size_MHz": 7.5, "highest_NQR_line_MHz": 4.01}, "Hf": {"Vzz_1e21_V_per_m2": -8.83, "asymmetry": 0.68, "isotope": "177Hf", "quadrupole_coupling_size_MHz": 720, "highest_NQR_line_MHz": 147}, "S1": {"Vzz_1e21_V_per_m2": 1.64, "asymmetry": 0.39, "Vzz_axis": "along a", "isotope": "33S", "quadrupole_coupling_size_MHz": 2.75, "highest_NQR_line_MHz": 1.41}, "S2": {"Vzz_1e21_V_per_m2": 2.02, "asymmetry": 0.97, "Vzz_axis": "towards a neighbouring Ni", "isotope": "33S", "quadrupole_coupling_size_MHz": 3.38, "highest_NQR_line_MHz": 1.94}}}, "structure": {"cell": {"a": 3.769, "b": 13.537, "c": 9.584}, "sites": [["Ba", "4c", 0, 0.2587, 0.25], ["Ni", "4c", 0, 0.5319, 0.25], ["Hf", "4a", 0, 0, 0], ["S", "4c", 0, 0.9382, 0.25], ["S", "8f", 0, 0.3734, 0.5561]], "relaxed_in": "r²SCAN", "starting_structure": "a calculated one from the Alexandria database"}, "ground_state": {"method": "r²SCAN", "program": "our DFT code", "energy_above_hull_meV_per_atom": 54, "magnetic_order": "none"}, "notes_on_the_results": {"notes": ["By Löwdin's projections, S1's p orbital along the axis of Vzz holds 1.57 electrons, and the two across it 1.57 each on average; S2's p orbital along the axis of Vzz holds 1.57 electrons, and the two across it 1.58 each on average. These counts move charge from anions to cations, so they compare only between sites with like neighbours, and to about 0.03 electron. In our tests an imbalance of under 0.2 electron followed the gradient poorly.", "At Ba, Ni and Hf, a coarser mesh of k-points may change the gradient by up to a quarter, or by 0.04 × 10²¹ V/m² where it is small.", "Where the asymmetry is near 1, Vzz's sign and axis say little.", "The remaining notes are on the crystal's structure and ground state.", "The ground state's bands, in r²SCAN, touch or overlap only slightly, and that functional can close a real gap."]}, "run_times": {"this_property": ["Our DFT code, r²SCAN single point with electric field gradients, 2 runs (12 atoms): 15 s (432 k-points) and 33 s (864 k-points) on 16 vCPUs (AMD EPYC).", "Our DFT code, r²SCAN single point (12 atoms, 432 k-points): 16 s on 16 vCPUs (AMD EPYC).", "Together these used 17 vCPU-minutes."]}}